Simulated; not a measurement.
{"subject": "Diffusion of S along the Σ5 (001) twist boundary of Mo (bcc)", "series": ["Solutes and the host's own atoms diffusing along the Σ5 (001) twist boundary of Mo (bcc), in which the moving element changes", "Diffusion of S along grain boundaries of Mo (bcc), in which the boundary changes", "Diffusion of S along the Σ5 (001) twist boundary of metals, in which the host changes"], "method": "Plane-wave PAW r²SCAN, at a cutoff of 450 eV, with no spin–orbit coupling, zero-point energy, tunnelling or entropy. The periodic cell has 164 sites and one defect, 10.0 Å from its images. Its size is fixed, as are the atoms at its second boundary, 13.1 Å away. The perfect crystal's cell has 128 sites, and meshes that are about as dense. A learned potential proposed the defect's forms and the hops between them, some of several atoms at once, within about 4.5 Å of the boundary. An optimiser of ours then relaxed on r²SCAN's forces the forms that might be lowest, and the forms and saddles of the lowest routes, aiming at 0.03 eV/Å, on 4 k-points and with a Gaussian smearing of 0.25 eV. Those runs had no spin. Hops in which atoms pass from site to site in a ring round the cell were left out. Each relaxed hop was traced from end to end, in steps that move no atom by more than about 1 Å, so a short one may have no points but its ends and its top. No frequencies were calculated. Each energy is a single point on 22 k-points, with a search for lower electronic states, extrapolated from a smearing of 0.15 eV. There the program solves a few k-points and interpolates to the rest, and the search's trials take a coarser mesh. The other methods are such single points on r²SCAN's deciding structures, on 22 k-points, scaled to their own volume of Mo: PBEsol (300 eV, lengths × 0.9932) and RPBE (300 eV, lengths × 1.008). Lengths, charges and moments are r²SCAN's. A route is a chain of hops that carries S on without end, at least partly along the named direction, and its migration barrier is its highest point over that defect's lowest form. A guest and its vacancy or extra atom travel together, within about half the cell's width, so routes on which they part are left out. Each activation energy counts from the lowest state in its own cell, so where the boundary binds the mover it can have a higher one than the crystal and still carry more. An activation energy adds the cost of forming that defect from the lowest state of S in the same cell, with the host's atoms taken from or given to the perfect crystal.", "known_errors": "In random cases without a gap, a second search, twice as hard and on another potential, changed the easiest direction's value by 0.03 eV on average (2% of the mean value), and by over 0.1 eV in 4 of 32, and the other direction's by 0.02 eV on average (1% of the mean value), and by over 0.1 eV in 3 of 32. In tests, mostly of metals' grain boundaries, a new search in a cell of about twice the area changed the easiest direction's value by 0.15 eV on average (8% of the mean value), and by over 0.1 eV in 7 of 12, and the other direction's by 0.13 eV on average (6% of the mean value), and by over 0.1 eV in 3 of 11. One ordered boundary or interface at 0 K isn't a real one, which is more disordered and has many routes.", "lab_check": "This sort missed its lab check, of activation energies in metals. Differences between guests in one metal were off by 0.41 eV, or 148% of their measured size. Differences between metals' self-diffusion were off by 0.50 eV, or 54% of their measured size. Most guests' measurements are of the triple product, which includes segregation, and were compared with the route's top over the guest in the perfect crystal. The median of three of our higher-energy boundaries stood for a polycrystal. Each was taken in its easiest direction, though a real polycrystal needs the harder ones too.", "clean_boundary": {"method": "r²SCAN", "crystal": "bcc", "sigma": 5, "disorientation_deg": 36.87, "energy_J_m2": 2.285, "excess_volume_A": 0.18, "work_of_separation_J_m2": 4.71, "roomiest_hole_radius_A": 2.09, "roomiest_hole_radius_in_the_bulk_A": 1.76, "repeat_in_coincidence_cells": 1, "found_by": "A search of 1,030 trials on interatomic potentials, ranked by the learned PET-MAD, varied the grains' slide, the boundary's number of atoms and its repeat, at the crystal's composition. r²SCAN relaxed the lowest candidates, and this is the lowest of those that ended soundly, or the simplest that ties with it. Another form lies within 3% of its energy."}, "in_the_perfect_crystal": [{"defect": "S on a site", "searched": {"PET-MAD": {"starts": 5, "forms": 1}, "r²SCAN": {"forms": 1}}, "forms": [{"form": "A", "S": {"neighbours_A": {"Mo": [2.55, 2.57, 2.59, 2.61, 2.82, 2.85, 2.87, 2.9, 2.97, 3.16, 3.17]}, "next_atom_beyond_those_A": 3.2, "Voronoi_volume_A3": 15.5, "from_the_nearest_Mo_site_A": 0.23, "Bader_charge_e": -1.05}, "over_the_lowest_form_eV": {"r²SCAN": 0.0}}], "lowest_form_over_the_lowest_state_of_S_here_eV": {"r²SCAN": 0.0, "PBEsol": 0.0, "RPBE": 0.0}}, {"defect": "S in place of Mo, with one Mo vacancy", "not_calculated": "The learned potential put this defect's forms, and any routes that it found, over 1 eV above another's."}, {"defect": "S as an interstitial, or on a site beside an interstitial Mo atom", "searched": {"PET-MAD": {"starts": 35, "forms": 1, "paths": 18}, "r²SCAN": {"forms": 1, "paths": 1}}, "forms": [{"form": "A", "S": {"neighbours_A": {"Mo": [2.14, 2.14, 2.3, 2.3, 2.3, 2.3]}, "next_atom_beyond_those_A": 3.56, "Voronoi_volume_A3": 11.3, "from_the_nearest_Mo_site_A": 1.57, "Bader_charge_e": -1.26}, "over_the_lowest_form_eV": {"r²SCAN": 0.0}}], "lowest_form_over_the_lowest_state_of_S_here_eV": {"r²SCAN": 2.59, "PBEsol": 2.84, "RPBE": 2.5}, "main_hops": [{"hop": 1, "between_forms": ["A", "A"], "atoms_that_move_A": [["S", 1.58]], "S_at_the_top": {"neighbours_A": {"Mo": [2.15, 2.15, 2.18, 2.23]}, "next_atom_beyond_those_A": 2.58, "Voronoi_volume_A3": 12.0, "Bader_charge_e": -1.17}, "top_over_its_two_ends_eV": {"r²SCAN": [0.31, 0.31]}, "top_over_the_lowest_form_eV": {"r²SCAN": 0.31}}], "lowest_route_in_any_direction": {"hops_in_a_repeat": 2, "repeat_A": 3.15, "highest_hop": 1, "migration_barrier_eV": {"r²SCAN": 0.31, "PBEsol": 0.27, "RPBE": 0.25}}}], "at_the_boundary": [{"defect": "S on a site", "searched": {"PET-OMAD": {"starts": 30, "forms": 14}, "r²SCAN": {"forms": 2}}, "forms": [{"form": "A", "S": {"height_A": 0.56, "neighbours_A": {"Mo": [2.43, 2.5, 2.52, 2.55, 2.59, 2.7, 2.87, 2.88, 2.91, 3.03]}, "next_atom_beyond_those_A": 3.56, "Voronoi_volume_A3": 14.9, "from_the_nearest_Mo_site_A": 0.29, "Bader_charge_e": -1.15}, "over_the_lowest_form_eV": {"r²SCAN": 0.0}}], "lowest_form_over_the_lowest_state_of_S_here_eV": {"r²SCAN": 0.55, "PBEsol": 0.59, "RPBE": 0.61}}, {"defect": "S in place of Mo, with one Mo vacancy", "not_calculated": "The learned potential put this defect's forms, and any routes that it found, over 1 eV above another's."}, {"defect": "S as an interstitial, or on a site beside an interstitial Mo atom", "searched": {"PET-OMAD": {"starts": 265, "forms": 62, "paths": 169}, "r²SCAN": {"forms": 4, "paths": 4, "further_tops_looked_at": 1}}, "forms": [{"form": "A", "S": {"height_A": 0.35, "neighbours_A": {"Mo": [2.32, 2.33, 2.35, 2.35, 2.4, 2.43, 2.43]}, "next_atom_beyond_those_A": 3.53, "Voronoi_volume_A3": 12.5, "from_the_nearest_Mo_site_A": 1.85, "Bader_charge_e": -1.25}, "over_the_lowest_form_eV": {"r²SCAN": 0.0}}, {"form": "B", "S": {"height_A": 1.17, "neighbours_A": {"Mo": [2.33, 2.33, 2.34, 2.34, 2.42, 2.43, 2.44]}, "next_atom_beyond_those_A": 3.42, "Voronoi_volume_A3": 12.5, "from_the_nearest_Mo_site_A": 2.07, "Bader_charge_e": -1.25}, "over_the_lowest_form_eV": {"r²SCAN": 0.73}}, {"form": "C", "S": {"height_A": 0.19, "neighbours_A": {"Mo": [2.22, 2.29, 2.34, 2.39, 2.45, 2.54, 2.74]}, "next_atom_beyond_those_A": 3.05, "Voronoi_volume_A3": 13.0, "from_the_nearest_Mo_site_A": 1.63, "Bader_charge_e": -1.24}, "over_the_lowest_form_eV": {"r²SCAN": 1.29}}], "lowest_form_over_the_lowest_state_of_S_here_eV": {"r²SCAN": 0.0, "PBEsol": 0.0, "RPBE": 0.0}, "main_hops": [{"hop": 1, "between_forms": ["B", "one that isn't listed"], "atoms_that_move_A": [["S", 1.79]], "S_at_the_top": {"height_A": 0.61, "neighbours_A": {"Mo": [2.2, 2.25, 2.29]}, "next_atom_beyond_those_A": 2.55, "Voronoi_volume_A3": 13.0, "Bader_charge_e": -1.2}, "top_over_the_lowest_form_eV": {"r²SCAN": 1.5}}, {"hop": 2, "between_forms": ["B", "one that isn't listed"], "atoms_that_move_A": [["S", 2.66]], "S_at_the_top": {"height_A": 0.61, "neighbours_A": {"Mo": [2.2, 2.25, 2.29]}, "next_atom_beyond_those_A": 2.55, "Voronoi_volume_A3": 13.0, "Bader_charge_e": -1.2}, "top_over_the_lowest_form_eV": {"r²SCAN": 1.5}}, {"hop": 3, "between_forms": ["B", "C"], "atoms_that_move_A": [["S", 1.81]], "S_at_the_top": {"height_A": 0.61, "neighbours_A": {"Mo": [2.2, 2.25, 2.29]}, "next_atom_beyond_those_A": 2.55, "Voronoi_volume_A3": 13.1, "Bader_charge_e": -1.2}, "top_over_its_two_ends_eV": {"r²SCAN": [0.79, 0.23]}, "top_over_the_lowest_form_eV": {"r²SCAN": 1.51}}], "lowest_route_along_[310]": {"hops_in_a_repeat": 5, "repeat_A": {"[310]": 4.98, "[-130]": 4.98}, "highest_hop": 3, "migration_barrier_eV": {"r²SCAN": 1.51, "PBEsol": 1.43, "RPBE": 1.42}}, "lowest_route_along_[-130]": {"hops_in_a_repeat": 5, "repeat_A": {"[310]": 4.98, "[-130]": 4.98}, "highest_hop": 3, "migration_barrier_eV": {"r²SCAN": 1.51, "PBEsol": 1.43, "RPBE": 1.42}}}], "result": {"in the perfect crystal": {"carried_in_r²SCAN_by": "S as an interstitial, or on a site beside an interstitial Mo atom", "activation_energy_eV": {"r²SCAN": 2.89, "PBEsol": 3.12, "RPBE": 2.75}}, "along [310]": {"carried_in_r²SCAN_by": "S as an interstitial, or on a site beside an interstitial Mo atom", "activation_energy_eV": {"r²SCAN": 1.51, "PBEsol": 1.43, "RPBE": 1.42}}, "along [-130]": {"carried_in_r²SCAN_by": "S as an interstitial, or on a site beside an interstitial Mo atom", "activation_energy_eV": {"r²SCAN": 1.51, "PBEsol": 1.43, "RPBE": 1.42}}, "segregation_energy_eV_negative_if_bound": {"r²SCAN": -2.68, "PBEsol": -2.33, "RPBE": -2.38}, "easiest_top_over_the_lowest_state_in_the_perfect_crystal_eV": {"r²SCAN": -1.16, "PBEsol": -0.9, "RPBE": -0.97}, "easiest_direction_less_the_perfect_crystal_eV": {"r²SCAN": -1.38, "PBEsol": -1.69, "RPBE": -1.33}, "agreement": "The methods agree on the sign. In r²SCAN, PBEsol and RPBE the activation energy is lower along the boundary. They span 0.36 eV, or 21% of the largest.", "with_the_segregation_energy_counted": {"about": "That difference plus the segregation energy is the change in the activation energy of the flux of S, while it's dilute and in equilibrium with the perfect crystal. A strongly bound one soon fills its sites, and then gains less.", "easiest_direction_less_the_perfect_crystal_eV": {"r²SCAN": -4.05, "PBEsol": -4.02, "RPBE": -3.71}, "agreement": "The methods agree on the sign. In r²SCAN, PBEsol and RPBE that flux has a lower activation energy along the boundary. They span 0.34 eV, or 8% of the largest."}, "log10_rates": {"about": "The common logarithm of (kT/h) exp(−E/kT), per second, with that activation energy as E. The prefactor is assumed, and entropies and correlation are left out, so it may be off by a few powers of ten.", "at_100_C": {"easiest direction": {"r²SCAN": -7.5, "PBEsol": -6.4, "RPBE": -6.3, "spread": 1.2}, "perfect crystal": {"r²SCAN": -26.1, "PBEsol": -29.2, "RPBE": -24.3, "spread": 4.9}}, "at_400_C": {"easiest direction": {"r²SCAN": 1.8, "PBEsol": 2.4, "RPBE": 2.5, "spread": 0.7}, "perfect crystal": {"r²SCAN": -8.5, "PBEsol": -10.2, "RPBE": -7.4, "spread": 2.8}}}}, "structures": {"of": "S as an interstitial, or on a site beside an interstitial Mo atom, at the boundary, relaxed in r²SCAN", "cell_A": [[9.9636, 0.0, 0.0], [0.0, 9.9636, 0.0], [-1.9842, 1.9842, 26.1971]], "boundary_at_z_A": 13.1, "symbols": "Mo Mo Mo Mo Mo Mo Mo Mo Mo Mo Mo Mo Mo Mo Mo Mo Mo Mo Mo Mo Mo Mo Mo Mo Mo Mo Mo Mo Mo Mo Mo Mo Mo Mo Mo Mo Mo Mo Mo Mo Mo Mo Mo Mo Mo Mo Mo Mo Mo Mo Mo Mo Mo Mo Mo Mo Mo Mo Mo Mo Mo Mo Mo Mo Mo Mo Mo Mo Mo Mo Mo Mo Mo Mo Mo Mo Mo Mo Mo Mo Mo Mo Mo Mo Mo Mo Mo Mo Mo Mo Mo Mo Mo Mo Mo Mo Mo Mo Mo Mo Mo Mo Mo Mo Mo Mo Mo Mo Mo Mo Mo Mo Mo Mo Mo Mo Mo Mo Mo Mo Mo Mo Mo Mo Mo Mo Mo Mo Mo Mo Mo Mo Mo Mo Mo Mo Mo Mo Mo Mo Mo Mo Mo Mo Mo Mo Mo Mo Mo Mo Mo Mo Mo Mo Mo Mo Mo Mo Mo Mo Mo Mo Mo Mo S", "lowest_form_A": [[8.54, 0.08, 0.0], [5.4, 1.92, 0.0], [1.43, -0.25, 0.39], [2.55, 2.24, 0.39], [3.64, 0.35, 1.73], [5.33, -3.34, 1.73], [6.58, -0.43, 1.92], [7.37, 2.43, 1.92], [4.48, 3.49, 1.95], [4.99, 2.98, 24.25], [3.92, 5.87, 24.27], [6.05, 0.1, 24.27], [3.14, -1.15, 24.47], [1.84, 2.14, 24.47], [3.74, 1.05, 25.81], [1.25, -0.07, 25.81], [13.52, 5.06, 0.0], [10.38, 6.9, 0.0], [6.41, 4.73, 0.39], [7.53, 7.23, 0.39], [8.62, 5.33, 1.73], [10.31, 1.65, 1.73], [11.56, 4.55, 1.92], [12.35, 7.41, 1.92], [9.46, 8.47, 1.95], [9.97, 7.96, 24.25], [8.91, 10.85, 24.27], [11.03, 5.08, 24.27], [8.13, 3.83, 24.47], [6.83, 7.12, 24.47], [8.72, 6.03, 25.81], [6.23, 4.91, 25.81], [1.5, -0.46, 3.38], [2.48, 2.45, 3.39], [4.48, -1.5, 3.4], [5.46, 1.5, 3.4], [8.49, 0.5, 3.41], [5.48, -3.48, 4.93], [3.49, 0.49, 4.92], [7.47, 2.49, 4.97], [6.48, -0.5, 4.98], [4.49, 3.48, 4.98], [1.49, -0.49, 6.51], [4.49, -1.5, 6.51], [2.49, 2.49, 6.53], [5.48, 1.5, 6.53], [8.47, 0.49, 6.54], [0.49, 1.5, 8.07], [3.48, 0.5, 8.05], [2.49, -2.5, 8.06], [6.48, -0.49, 8.12], [4.49, 3.47, 8.13], [1.45, -0.5, 9.6], [4.53, -1.5, 9.61], [5.48, 1.5, 9.65], [2.48, 2.54, 9.67], [8.45, 0.45, 9.7], [0.48, 1.52, 11.13], [2.6, -2.52, 11.03], [3.38, 0.52, 11.03], [4.66, 3.32, 11.37], [6.28, -0.36, 11.36], [2.43, 2.76, 12.7], [3.55, 5.2, 12.7], [1.06, 0.19, 13.38], [4.92, -2.18, 13.37], [6.7, 2.06, 13.5], [4.25, 0.94, 13.5], [6.14, -0.16, 14.86], [4.83, 3.15, 14.83], [1.95, 1.93, 15.08], [-0.98, 1.1, 15.06], [2.99, -1.0, 15.14], [6.94, 1.98, 16.52], [4.04, 1.0, 16.52], [2.99, 3.98, 16.55], [5.0, -1.99, 16.57], [0.99, -0.0, 16.58], [4.98, 2.99, 18.07], [5.99, -0.01, 18.08], [-0.99, 1.0, 18.12], [2.0, 1.98, 18.13], [2.99, -1.0, 18.14], [6.98, 1.99, 19.66], [2.99, 3.98, 19.67], [3.99, 0.99, 19.67], [4.99, -2.0, 19.68], [1.0, -0.01, 19.69], [4.99, 2.98, 21.21], [5.98, 0.0, 21.22], [3.99, 5.97, 21.23], [1.99, 1.99, 21.27], [3.0, -1.0, 21.27], [6.98, 2.01, 22.79], [3.0, 3.96, 22.8], [0.0, 2.98, 22.8], [3.95, 0.99, 22.81], [1.04, -0.0, 22.81], [6.48, 4.52, 3.39], [7.47, 7.43, 3.39], [9.46, 3.49, 3.4], [10.44, 6.48, 3.4], [13.47, 5.48, 3.41], [10.46, 1.51, 4.93], [8.47, 5.47, 4.93], [12.45, 7.47, 4.96], [11.46, 4.48, 4.97], [9.46, 8.47, 4.99], [6.48, 4.49, 6.52], [9.46, 3.49, 6.53], [7.48, 7.47, 6.54], [10.46, 6.47, 6.53], [13.46, 5.47, 6.54], [5.48, 6.47, 8.07], [8.46, 5.48, 8.09], [7.48, 2.49, 8.09], [11.45, 4.5, 8.12], [9.46, 8.46, 8.12], [6.47, 4.48, 9.65], [9.48, 3.48, 9.66], [10.46, 6.47, 9.65], [7.5, 7.51, 9.7], [13.46, 5.42, 9.67], [5.5, 6.45, 11.13], [7.56, 2.57, 11.16], [8.38, 5.4, 11.16], [9.67, 8.33, 11.35], [11.29, 4.64, 11.38], [7.5, 7.71, 12.66], [8.45, 10.23, 12.66], [6.44, 4.91, 13.08], [9.51, 3.06, 13.08], [11.7, 7.03, 13.5], [9.25, 5.9, 13.5], [11.12, 4.81, 14.83], [9.81, 8.12, 14.86], [6.97, 6.86, 15.06], [4.04, 6.03, 15.08], [7.98, 3.98, 15.05], [11.91, 6.97, 16.52], [9.01, 5.98, 16.52], [7.97, 8.96, 16.56], [9.95, 3.0, 16.54], [6.0, 4.96, 16.55], [9.96, 7.97, 18.08], [10.97, 4.98, 18.07], [3.99, 5.98, 18.12], [6.98, 6.96, 18.12], [7.98, 3.98, 18.12], [11.96, 6.97, 19.66], [7.98, 8.96, 19.67], [8.97, 5.97, 19.67], [9.97, 2.99, 19.67], [5.99, 4.97, 19.68], [9.97, 7.97, 21.21], [10.96, 4.98, 21.22], [8.97, 10.95, 21.23], [6.97, 6.97, 21.27], [7.99, 3.98, 21.27], [11.96, 6.99, 22.79], [7.98, 8.94, 22.8], [4.99, 7.96, 22.8], [8.93, 5.97, 22.81], [6.02, 4.98, 22.81], [2.99, -1.0, 12.74]], "top_of_the_easiest_route_A": [[8.54, 0.08, 0.0], [5.4, 1.92, 0.0], [1.43, -0.25, 0.39], [2.55, 2.24, 0.39], [3.64, 0.35, 1.73], [5.33, -3.34, 1.73], [6.58, -0.43, 1.92], [7.37, 2.43, 1.92], [4.48, 3.49, 1.95], [4.99, 2.98, 24.25], [3.92, 5.87, 24.27], [6.05, 0.1, 24.27], [3.14, -1.15, 24.47], [1.84, 2.14, 24.47], [3.74, 1.05, 25.81], [1.25, -0.07, 25.81], [13.52, 5.06, 0.0], [10.38, 6.9, 0.0], [6.41, 4.73, 0.39], [7.53, 7.23, 0.39], [8.62, 5.33, 1.73], [10.31, 1.65, 1.73], [11.56, 4.55, 1.92], [12.35, 7.41, 1.92], [9.46, 8.47, 1.95], [9.97, 7.96, 24.25], [8.91, 10.85, 24.27], [11.03, 5.08, 24.27], [8.13, 3.83, 24.47], [6.83, 7.12, 24.47], [8.72, 6.03, 25.81], [6.23, 4.91, 25.81], [1.51, -0.47, 3.38], [2.5, 2.44, 3.38], [4.5, -1.5, 3.39], [5.47, 1.49, 3.4], [8.5, 0.49, 3.4], [5.5, -3.49, 4.92], [3.51, 0.47, 4.92], [7.5, 2.48, 4.97], [6.51, -0.51, 4.98], [4.51, 3.47, 4.98], [1.52, -0.52, 6.51], [4.52, -1.52, 6.52], [2.53, 2.47, 6.51], [5.52, 1.47, 6.51], [8.51, 0.47, 6.53], [0.54, 1.46, 8.07], [3.52, 0.46, 8.05], [2.53, -2.52, 8.08], [6.53, -0.51, 8.12], [4.54, 3.45, 8.11], [1.52, -0.54, 9.65], [4.56, -1.54, 9.64], [5.55, 1.44, 9.6], [2.55, 2.48, 9.59], [8.52, 0.44, 9.68], [0.54, 1.44, 11.13], [2.64, -2.5, 11.16], [3.5, 0.33, 11.1], [4.82, 3.22, 11.29], [6.38, -0.32, 11.37], [2.61, 2.41, 12.42], [3.8, 5.21, 12.5], [1.51, -0.23, 13.07], [4.49, -1.91, 13.06], [6.78, 2.05, 13.49], [4.31, 0.85, 13.53], [6.17, -0.18, 14.82], [4.84, 3.14, 14.83], [1.92, 2.02, 15.02], [-0.91, 1.14, 15.02], [2.96, -1.0, 15.05], [6.89, 2.0, 16.5], [3.98, 1.03, 16.49], [2.94, 4.01, 16.58], [4.93, -1.98, 16.5], [0.98, 0.02, 16.5], [4.94, 3.0, 18.06], [5.95, 0.01, 18.05], [-1.03, 1.01, 18.11], [1.96, 2.01, 18.12], [2.96, -0.97, 18.11], [6.93, 2.0, 19.65], [2.96, 4.0, 19.67], [3.96, 1.01, 19.65], [4.95, -1.97, 19.66], [0.97, 0.02, 19.67], [4.96, 2.99, 21.21], [5.96, 0.01, 21.21], [3.96, 5.98, 21.23], [1.96, 2.0, 21.27], [2.98, -0.99, 21.27], [6.96, 2.01, 22.79], [2.99, 3.96, 22.8], [-0.01, 2.98, 22.81], [3.94, 0.99, 22.8], [1.03, 0.01, 22.81], [6.5, 4.51, 3.38], [7.48, 7.42, 3.39], [9.48, 3.48, 3.39], [10.45, 6.47, 3.4], [13.48, 5.47, 3.4], [10.48, 1.49, 4.93], [8.49, 5.46, 4.93], [12.47, 7.46, 4.97], [11.48, 4.47, 4.97], [9.49, 8.45, 4.99], [6.51, 4.47, 6.51], [9.51, 3.46, 6.52], [7.51, 7.45, 6.53], [10.49, 6.46, 6.53], [13.49, 5.46, 6.52], [5.52, 6.46, 8.06], [8.51, 5.46, 8.08], [7.53, 2.47, 8.08], [11.5, 4.47, 8.1], [9.51, 8.43, 8.13], [6.53, 4.46, 9.63], [9.54, 3.45, 9.64], [10.51, 6.45, 9.67], [7.54, 7.5, 9.68], [13.5, 5.4, 9.64], [5.59, 6.5, 11.1], [7.66, 2.56, 11.18], [8.42, 5.39, 11.15], [9.64, 8.29, 11.37], [11.39, 4.56, 11.22], [7.42, 7.74, 12.71], [8.61, 10.23, 12.71], [6.44, 4.92, 13.15], [9.63, 3.14, 13.13], [11.72, 6.96, 13.48], [9.16, 5.97, 13.46], [10.8, 5.05, 15.26], [9.81, 8.12, 14.84], [6.85, 6.88, 15.02], [3.91, 6.02, 15.04], [7.93, 4.0, 15.08], [11.88, 7.04, 16.59], [8.86, 6.05, 16.62], [7.95, 9.0, 16.53], [9.88, 3.01, 16.6], [5.9, 4.98, 16.52], [9.91, 8.01, 18.09], [10.91, 5.01, 18.19], [3.95, 6.0, 18.12], [6.92, 6.99, 18.11], [7.91, 4.0, 18.14], [11.93, 7.0, 19.68], [7.94, 8.98, 19.66], [8.93, 6.0, 19.7], [9.93, 3.0, 19.7], [5.94, 4.99, 19.68], [9.94, 7.99, 21.22], [10.94, 5.0, 21.25], [8.94, 10.96, 21.23], [6.94, 6.99, 21.27], [7.96, 3.99, 21.28], [11.95, 7.0, 22.8], [7.96, 8.95, 22.79], [4.98, 7.97, 22.8], [8.91, 5.98, 22.82], [6.01, 4.99, 22.81], [2.14, 4.2, 13.7]]}, "run_times": ["search for forms and paths on the learned potential PET-OMAD, 6 runs (164 to 165 atoms): 2 to 231 s each on 8 vCPUs (AMD EPYC).", "search for forms and paths on the learned potential PET-OMAD, 2 runs (163 to 165 atoms): 1,014 to 3,163 s each on 16 vCPUs (AMD EPYC).", "force constants on the learned potential PET-OMAD, from which DFT's optimiser starts, 4 runs (164 to 165 atoms): 21 to 84 s each on 8 vCPUs (AMD EPYC, Intel Xeon).", "r²SCAN relaxations of forms, paths and saddles in the DFT code, 5 runs (164 to 165 atoms): 11 to 99 s each on one H100.", "r²SCAN single point, with a search for lower electronic states, in the DFT code, 10 runs (128 to 165 atoms): 33 to 51 s each on one H100.", "PBEsol stresses of the perfect crystal, for its lattice, in the DFT code (1 atoms): 5 s on 16 vCPUs (AMD EPYC).", "PBEsol single point, with a search for lower electronic states, in the DFT code, 8 runs (128 to 165 atoms): 22 to 28 s each on one H100.", "RPBE stresses of the perfect crystal, for its lattice, in the DFT code (1 atoms): 4 s on 16 vCPUs (AMD EPYC).", "RPBE single point, with a search for lower electronic states, in the DFT code, 7 runs (128 to 165 atoms): 16 to 27 s each on one H100.", "r²SCAN single point, with a search for lower electronic states, in the DFT code (164 atoms): 46 s on one H200.", "RPBE single point, with a search for lower electronic states, in the DFT code (164 atoms): 23 s on one H200.", "search for forms and paths on the learned potential PET-MAD, 6 runs (127 to 129 atoms): 3 to 713 s each on 8 vCPUs (AMD EPYC, Intel Xeon).", "r²SCAN relaxations of forms, paths and saddles in the DFT code, 3 runs (128 to 129 atoms): 614 to 1,434 s each on 8 vCPUs (AMD EPYC, AMD EPYC 9755).", "r²SCAN single point, with a search for lower electronic states, in the DFT code (128 atoms): 265 s on 16 vCPUs (AMD EPYC).", "PBEsol single point, with a search for lower electronic states, in the DFT code (128 atoms): 143 s on 16 vCPUs (AMD EPYC).", "RPBE single point, with a search for lower electronic states, in the DFT code (128 atoms): 108 s on 16 vCPUs (AMD EPYC)."]}